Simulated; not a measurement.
{"formula": "Rh2IrPt", "space_group": "R-3m", "property": "plasma frequency and Fermi velocity", "method": {"name": "r²SCAN", "program": "The DFT code and BoltzTraP2 26.3.1", "known_error": "In our tests on 28 metals, its plasma frequencies missed the measured ones by 13% in the median and were mostly too high, most of all in the magnets Fe and FeSn, at 1.7 and 2.6 times the measured."}, "notes": ["BoltzTraP2 interpolated the bands from 1064 irreducible k-points. The sums over the Fermi surface are at 300 K, without spin–orbit coupling. The plasma frequency is Drude's, unscreened. All electrons are taken to have one mean free path λ, which isn't calculated. Correlations that make electrons heavier are left out."], "values": {"plasma_frequency_eV": 8.04, "rms_fermi_velocity_1e5_m_per_s": 5.34, "resistivity_times_mean_free_path_1e-16_ohm_m2": 4.47, "lowest_plasma_frequency_eV": 7.06, "highest_plasma_frequency_eV": 8.49, "resistivity_times_mean_free_path_along_best_axis_1e-16_ohm_m2": 3.99, "resistivity_times_mean_free_path_along_worst_axis_1e-16_ohm_m2": 5.85}, "structure": {"cell": {"a": 2.719, "c": 26.698}, "sites": [["Rh", "6c", 0, 0, 0.2524], ["Ir", "3a", 0, 0, 0], ["Pt", "3b", 0, 0, 0.5]], "relaxed_in": "r²SCAN", "starting_structure": "a calculated one from the Alexandria database"}, "ground_state": {"method": "r²SCAN", "program": "dft", "energy_above_hull_meV_per_atom": 21, "magnetic_order": "none"}, "notes_on_the_results": {"notes": ["The plasma frequency is 8.49 eV in the ab plane and 7.06 along c, with a root mean square of 8.04. On their own k-mesh, these sums have 1.24 states per eV and atom at the Fermi level.", "The resistivity times λ is 3.99 × 10⁻¹⁶ Ω m² in the ab plane and 5.85 along c, with a harmonic mean of 4.47.", "The remaining notes are on the crystal's structure and ground state.", "The crystal lies 21 meV per atom above another structure of this formula, one from our own calculations in space group P4/mmm."]}, "run_times": {"this_property": ["r²SCAN single point with band energies, 4 runs (4 atoms, 784 k-points): from 17 s to 22 s (both of those: bands at 320 k-points) on 4 vCPUs (Intel Xeon), summing to 82 s.", "r²SCAN single point with band energies (4 atoms, 784 k-points, bands at 1,064 k-points): 11 s on 16 vCPUs (Intel Xeon).", "BoltzTraP2, band interpolation and Boltzmann transport, 3 runs (4 atoms, 11 bands): from 17 s (160 irreducible k-points) to 25 s (1,064 irreducible k-points) on 4 vCPUs (AMD EPYC), summing to 60 s.", "Together these used 12 vCPU-minutes."]}}